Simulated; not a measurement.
{"title": "A matched pair for the selective deposition of TaN: Ta(NMe₂)₅, with SiMe₃(NMe₂) as the inhibitor, on Ru(0001) and on SiO₂", "precursor": "Ta(NMe₂)₅ [pentakis(dimethylamido)tantalum]", "inhibitor": "SiMe₃(NMe₂) [(dimethylamino)trimethylsilane]", "co-reactant": "NH₃ [ammonia]", "series": ["Selective deposition: each precursor, after SiMe₃(NMe₂) [(dimethylamino)trimethylsilane], on two surfaces. The first is bare Ru(0001), and the second is amorphous SiO₂ with 4.1 OH per nm²", "Selective deposition: Ta(NMe₂)₅ [pentakis(dimethylamido)tantalum], after each inhibitor, on two surfaces. The first is bare Ru(0001), and the second is amorphous SiO₂ with 4.1 OH per nm²"], "method": "Plane-wave PAW DFT, on periodic slabs. Learned potentials quenched any glass and proposed the poses and paths, and r²SCAN+rVV10 refined the lowest, so it gives the structures, bond lengths and charges. The other functionals' energies are single points on those structures, with hybrids only where the slab has a gap. A lower pose or path may exist, and only a few sorts of first reaction were searched. On a layer those were up to three sorts at what is left of the surface, and one attack on the inhibitor.", "known_errors": "Such calculations failed our test of whether they predict a measured selectivity. A kinetic rule, which we fixed beforehand, turned their energies into a call of growth on one surface, on the other, or with no selectivity. It was right for 22 of 50 published cases (44%), where always saying “no selectivity” is right for 25. Of the 25 selective cases it got 6 and had 3 backwards, and it called 9 of the other 25 selective. Where all the functionals agreed it was right for 19 of 38. On 24 further cases it got 11, as does that same guess. This tests the slabs, the energies and that rule together, and says nothing of any one energy's accuracy. The simpler comparisons of rates that are given here weren't tested themselves, and neither they nor the methods' agreement should be read as a forecast of whether or where a film grows. Each surface is one small, ideal patch, which is taken to stay as it is. A rate is that of the most reactive site that was found, however scarce, so a face with few such sites can seem as reactive as one with many. Steps, grain boundaries, dirt, later reactions, the precursor's decomposition in the gas and the growth of nuclei are left out, so a ratio of first steps' rates isn't a film's selectivity. This method's transition states missed our check against measurements: r²SCAN+rVV10 put 18 of 19, mostly of small molecules on silicon and metals, lower against the gas than experiments do, and was off by 0.38 eV on average (76% of their mean size, or 3.7 decades in a rate at 250 °C), and rev-vdW-DF2 by 0.30 eV (59%). A second check judged r²SCAN+rVV10's mean errors by pass marks that we fixed beforehand. Its measurements are mostly of small molecules, and its desorptions mostly of weakly bound ones, near 200 K. The 55 free-energy barriers to desorption from metals were 22% off, mostly too high, which passes, but is no better than guessing one value for all (rev-vdW-DF2 was 30% off, mostly too low, and misses). Without Au and Ag r²SCAN+rVV10's error is 32%, which would miss. The 31 on bare oxides and graphite were 18% off, which passes (rev-vdW-DF2 was 29% off, and misses). The 20 prefactors of desorption were 1.5 decades off, mostly too high, which only just passes, but is no better than guessing one value for all. The 16 free-energy barriers to a first reaction on metals were 26% off, mostly too low, which misses (rev-vdW-DF2 was 26% off, mostly too low, and misses). The 14 free-energy barriers to a layer's decomposition on metals were 51% off, mostly too high, which misses, and is no better than guessing one value for all (rev-vdW-DF2 was 50% off, and misses). The worst was four times too high, in a perfect layer that left its fragments no free site, and 3 more layers gave no value. The 10 chances that a precursor reacts at a collision were 4.2 decades off, too high in 8, which misses, and is no better than guessing one value for all (rev-vdW-DF2 was 4.0 decades off, too high in 8, and misses). About half of those references are our estimates from the dose that saturates a face, whereas the calculation is for its best site. The 12 chances that H₂ or CH₄ reacts at a collision with a metal were 1.6 decades off, too high in 12, which passes (rev-vdW-DF2 was 1.0 decades off, too high in 10, and passes). The 43 full layers' densities were 27% off, which misses. On metals the outcome was right for 42 of 43 molecules that react on heating, and 18 of 27 that leave whole, which misses. Another 5 of its slowest cases hadn't ended. No rate was checked for a precursor of Mo, Ru or Hf, on a native oxide, or for any precursor on a layer. The SiO₂ slab isn't in its lowest form. The values here count from the slab as it was prepared, unless they say otherwise.", "definitions": "Energies are electronic ones, in eV, with no zero-point term. A binding energy, a top and a reaction energy count from the surface and the molecule apart, and are negative where they lie lower. A reaction's top is its highest saddle, or what stands in for one, and its products may lie higher still. Its barrier is that top above the whole molecule's bound state, as it's given. No barrier was searched between that state and the gas or a path's start, so the desorption barrier is taken as the binding's size. A reaction's values are those of the site where its path was followed, and its product may lie lower at another. A table of the fastest reaction's rates takes each method's own fastest at each temperature. But on a layer each reaction's way in from the gas was followed too, and gives the top where it's the harder step. A layer's loss counts from the intact layer, with any co-reactant apart. It's that of one of the better-held molecules, so a weaker one may go sooner, and the last ones later. A method that has no value for it is given r²SCAN+rVV10's in the fates. Those and the uptakes are a freshly dosed layer's, before any co-reactant. A star marks what is bound to the surface, and ·H a molecule or ligand that has taken up a hydrogen.", "rates": {"about": "Rates are by transition-state theory, from each named method's energies on r²SCAN+rVV10's structures, with a value for each temperature. The spread is the range of the methods' logarithms. rev-vdW-DF2 and optB88-vdW are close kin, so their agreement shows little. Gases are ideal, with their translation, rigid rotation, symmetry number and spin. Calculated vibrations are r²SCAN+rVV10's harmonic ones, of the whole molecule and of the surface's light atoms that it engages. A small imaginary one counts as real, and any under 50 cm⁻¹ is raised to that. Estimated vibrations come from a rule of ours, which turns a gas's rigid motions into soft vibrations and is fitted to calculated ones, so their prefactors are only typical ones. On 919 calculated states, most of them outside that fit, it misses the free energy's thermal part by 12% on average (about 13-fold in a rate at 280 °C), and by far more with bulky ligands, so it's shifted to match a like calculated state where there is one. For a bulky precursor that is bonded or reacting on an insulator's layer, that shift instead comes from fits of ours to how tightly its structure is held, made on about 4,000 calculated states. With each face left out in turn, they miss those states' thermal part by 5% on average (about threefold in a rate at 250 °C). They're less sure in the most crowded states, and at a top that is no saddle. On a conductor's layer the same fits are used, and are less sure, since they were made on insulators. They're corrected there by half of their mean miss on the clean face, for that precursor or else for others. Every site is taken to cover 0.2 nm², to match the calculated one, to ignore its neighbours and to trap each molecule that strikes it while it's empty. Desorption follows from that by detailed balance. “At once” marks a constant over kT/h, about 10¹³ s⁻¹, where this theory fails and no spread is given. A reaction's rate is how fast an unreacted site is converted for good, if that were its only reaction. A product can fall back until its by-product leaves, or until a further step uses it up, which is assumed to take a second. Only the time that a site spends unreacted is counted, so a rate can exceed that step's. A layer's group that leaves as a molecule counts as lost only once it's in the gas. An H atom that splits off an arriving molecule on a metal is assumed not to return. The rate includes the wait for a molecule, so it can't exceed the collisions, and methods that all reach that limit may still differ on the barrier. Tunnelling, other conformers and a weakly bound molecule's free gliding are left out, so the spread isn't the whole error. These are single steps on an ideal face, and not rates of growth.", "celsius": [150, 250, 350], "pressures_Pa": {"precursor": 10, "inhibitor": 100, "co-reactant": 100}}, "surfaces": {"Ru(0001)": {"is": "bare Ru(0001)", "work_function_eV": {"r²SCAN+rVV10": 5.15}}, "SiO₂": {"is": "amorphous SiO₂ with 4.1 OH per nm²", "note": "This is one patch of 1.5 nm² of one glass, whose sites differ from each other and from other patches'. It has strained small rings, and hollows about 5 Å deep.", "slab's_band_edges_from_the_vacuum_eV": {"r²SCAN+rVV10": {"highest_filled": -8.15, "lowest_empty": -1.93}, "HSE06-D3(BJ)": {"highest_filled": -9.09, "lowest_empty": -1.75}}}}, "precursor_on_the_clean_surfaces": {"Ru(0001)": {"cell": "1.01 nm², 64 atoms before the gas, 3×3 k-points and 510 eV", "whole_molecule": {"held_by": "4 bonds between its Ta and the face's Ru, 3 bonds between its N and the face's Ru and 1 bond between its C and the face's Ru", "shortest_distances_Å": {"its Ta to the face's Ru": 2.73, "its N to the face's Ru": 2.18, "its C to the face's Ru": 2.44}, "its_most_stretched_bond": "Ta–N, by 14%", "bader_charge_of_the_bound_molecule_e": -0.26, "binding_energy_eV": {"r²SCAN+rVV10": -2.4, "rev-vdW-DF2": -1.68, "optB88-vdW": -1.6, "spread": "0.80 eV (33%)"}, "vibrations": "calculated", "desorption": {"log10_prefactor_per_second_at_250_C": 23.2, "log10_rate_constant_per_second": {"r²SCAN+rVV10": [-5.7, -0.2, 3.5], "rev-vdW-DF2": [2.9, 6.8, 9.4], "optB88-vdW": [3.8, 7.5, 10.0], "spread": [9.5, 7.7, 6.5]}}}, "fastest_reaction_by_r²SCAN+rVV10_at_250_C": {"equation": "Ta(NMe₂)₅ → C₁₀H₂₉N₅Ta* + H*, by C–H scission", "doubts": ["Some of these results are doubtful; see the notes after them."], "sort": "scission of one of its C–H bonds", "lengths_at_its_top_Å": {"C–H, parting": 1.49}, "bader_charge_of_the_gas's_atoms_at_its_end_e": -0.72, "barrier_eV": {"r²SCAN+rVV10": 0.25, "rev-vdW-DF2": 0.21, "optB88-vdW": 0.29, "spread": "0.08 eV (32%)"}, "top_eV": {"r²SCAN+rVV10": -2.14, "rev-vdW-DF2": -1.46, "optB88-vdW": -1.31, "spread": "0.83 eV (39%)"}, "vibrations": "calculated and estimated", "log10_prefactor_per_second_at_250_C": 13.1, "notes_on_the_results": {"doubts": ["Its reaction energy is that of a lower form of the product, to which no way was calculated."]}}, "log10_rate_of_the_fastest_reaction_per_site_per_second": {"r²SCAN+rVV10": [4.1, 4.1, 4.0], "rev-vdW-DF2": [4.1, 4.1, 4.0], "optB88-vdW": [4.1, 4.1, 4.0], "spread": [0.0, 0.0, 0.0]}, "other_reactions": [{"equation": "Ta(NMe₂)₅ → Ta(NMe₂)₄* + NMe₂*", "doubts": ["Some of these results are doubtful; see the notes after them."], "notes_on_the_results": {"doubts": ["On its path the molecule comes near its periodic image, so the values include that contact."]}}]}, "SiO₂": {"cell": "1.45 nm², 101 atoms before the gas, 1×1 k-points and 540 eV", "whole_molecule": {"held_by": "2 hydrogen bonds between its N and the face's H", "shortest_distances_Å": {"its N to the face's H": 1.66}, "its_most_stretched_bond": "Ta–N, by 6%", "bader_charge_of_the_bound_molecule_e": 0.17, "binding_energy_eV": {"r²SCAN+rVV10": -1.24, "rev-vdW-DF2": -1.12, "optB88-vdW": -1.49, "HSE06-D3(BJ)": -1.28, "ωB97M-V": -1.2, "spread": "0.37 eV (30%)"}, "vibrations": "calculated", "desorption": {"log10_prefactor_per_second_at_250_C": 19.8, "log10_rate_constant_per_second": {"r²SCAN+rVV10": [5.8, 8.5, 10.3], "rev-vdW-DF2": [7.3, 9.7, 11.3], "optB88-vdW": [2.9, 6.1, 8.3], "HSE06-D3(BJ)": [5.3, 8.1, 10.0], "ωB97M-V": [6.3, 8.9, 10.6], "spread": [4.4, 3.6, 3.0]}}}, "fastest_reaction_by_r²SCAN+rVV10_at_250_C": {"equation": "O–H* + Ta(NMe₂)₅ → O–Ta(NMe₂)₄* + HNMe₂", "doubts": ["Some of these results are doubtful; see the notes after them."], "sort": "exchange of its NMe₂ with the face's O–H", "lengths_at_its_top_Å": {"O–H, parting": 1.13, "H–N, forming": 1.36, "Ta–O, forming": 3.22}, "barrier_eV": {"r²SCAN+rVV10": 0.02, "rev-vdW-DF2": 0.03, "optB88-vdW": 0.03, "HSE06-D3(BJ)": 0.04, "ωB97M-V": 0.05, "spread": "0.03 eV"}, "top_eV": {"r²SCAN+rVV10": -1.22, "rev-vdW-DF2": -1.09, "optB88-vdW": -1.46, "HSE06-D3(BJ)": -1.24, "ωB97M-V": -1.15, "spread": "0.37 eV (30%)"}, "reaction_energy_with_the_by_product_in_the_gas_eV": {"r²SCAN+rVV10": -1.57, "rev-vdW-DF2": -1.45, "optB88-vdW": -1.75, "HSE06-D3(BJ)": -1.73, "ωB97M-V": -1.64, "spread": "0.30 eV (19%)"}, "vibrations": "calculated", "log10_prefactor_per_second_at_250_C": 12.9, "notes_on_the_results": {"doubts": ["Another proposed path, which might be lower, came to nothing in DFT."]}}, "log10_rate_of_the_fastest_reaction_per_site_per_second": {"r²SCAN+rVV10": [4.1, 4.1, 4.0], "rev-vdW-DF2": [4.1, 4.1, 4.0], "optB88-vdW": [4.1, 4.1, 4.0], "HSE06-D3(BJ)": [4.1, 4.1, 4.0], "ωB97M-V": [4.1, 4.1, 4.0], "spread": [0.0, 0.0, 0.0]}}}, "inhibitor_on_the_clean_surfaces": {"Ru(0001)": {"cell": "1.01 nm², 64 atoms before the gas, 3×3 k-points and 510 eV", "whole_molecule": {"held_by": "1 bond between its N and the face's Ru", "shortest_distances_Å": {"its N to the face's Ru": 2.35}, "its_most_stretched_bond": "Si–N, by 5%", "bader_charge_of_the_bound_molecule_e": 0.03, "binding_energy_eV": {"r²SCAN+rVV10": -1.45, "rev-vdW-DF2": -1.1, "optB88-vdW": -1.15, "spread": "0.35 eV (24%)"}, "vibrations": "calculated", "desorption": {"log10_prefactor_per_second_at_250_C": 18.7, "log10_rate_constant_per_second": {"r²SCAN+rVV10": [1.7, 5.0, 7.2], "rev-vdW-DF2": [5.9, 8.4, 10.0], "optB88-vdW": [5.3, 7.9, 9.6], "spread": [4.2, 3.4, 2.8]}}}, "fastest_reaction_by_r²SCAN+rVV10_at_250_C": {"equation": "SiMe₃(NMe₂) → C₅H₁₄NSi* + H*, by C–H scission", "doubts": ["Some of these results are doubtful; see the notes after them."], "sort": "scission of one of its C–H bonds", "lengths_at_its_top_Å": {"C–H, parting": 1.45}, "bader_charge_of_the_gas's_atoms_at_its_end_e": -0.6, "barrier_eV": {"r²SCAN+rVV10": 0.3, "rev-vdW-DF2": 0.34, "optB88-vdW": 0.47, "spread": "0.17 eV (57%)"}, "top_eV": {"r²SCAN+rVV10": -1.16, "rev-vdW-DF2": -0.77, "optB88-vdW": -0.69, "spread": "0.47 eV (41%)"}, "vibrations": "calculated", "log10_prefactor_per_second_at_250_C": 12.0, "notes_on_the_results": {"doubts": ["Its reaction energy is that of a lower form of the product, to which no way was calculated."]}}, "log10_rate_of_the_fastest_reaction_per_site_per_second": {"r²SCAN+rVV10": [5.4, 5.3, 5.3], "rev-vdW-DF2": [5.4, 5.3, 5.1], "optB88-vdW": [5.4, 5.2, 4.7], "spread": [0.0, 0.1, 0.6]}, "other_reactions": [{"equation": "SiMe₃(NMe₂) → SiMe₃* + NMe₂*", "doubts": ["Some of these results are doubtful; see the notes after them."], "notes_on_the_results": {"doubts": ["No path was found.", "On its path the molecule comes near its periodic image, so the values include that contact.", "Its reaction energy is that of a lower form of the product, to which no way was calculated."]}}]}, "SiO₂": {"cell": "1.45 nm², 101 atoms before the gas, 1×1 k-points and 540 eV", "whole_molecule": {"held_by": "1 hydrogen bond between its N and the face's H", "shortest_distances_Å": {"its N to the face's H": 1.61}, "its_most_stretched_bond": "Si–N, by 3%", "bader_charge_of_the_bound_molecule_e": 0.12, "binding_energy_eV": {"r²SCAN+rVV10": -1.08, "rev-vdW-DF2": -1.06, "optB88-vdW": -1.3, "HSE06-D3(BJ)": -1.18, "ωB97M-V": -1.06, "spread": "0.24 eV (22%)"}, "vibrations": "calculated", "desorption": {"log10_prefactor_per_second_at_250_C": 18.4, "log10_rate_constant_per_second": {"r²SCAN+rVV10": [6.5, 8.8, 10.3], "rev-vdW-DF2": [6.8, 9.0, 10.5], "optB88-vdW": [4.0, 6.7, 8.6], "HSE06-D3(BJ)": [5.4, 7.9, 9.6], "ωB97M-V": [6.9, 9.1, 10.6], "spread": [2.9, 2.4, 2.0]}}}, "fastest_reaction_by_r²SCAN+rVV10_at_250_C": {"equation": "O–H* + SiMe₃(NMe₂) → O–SiMe₃* + HNMe₂", "doubts": ["Some of these results are doubtful; see the notes after them."], "sort": "exchange of its NMe₂ with the face's O–H", "lengths_at_its_top_Å": {"O–H, parting": 2.16, "H–N, forming": 1.02, "Si–O, forming": 1.93}, "barrier_eV": {"r²SCAN+rVV10": 0.45, "rev-vdW-DF2": 0.48, "optB88-vdW": 0.43, "HSE06-D3(BJ)": 0.54, "ωB97M-V": 0.38, "spread": "0.16 eV (36%)"}, "top_eV": {"r²SCAN+rVV10": -0.64, "rev-vdW-DF2": -0.59, "optB88-vdW": -0.87, "HSE06-D3(BJ)": -0.64, "ωB97M-V": -0.68, "spread": "0.28 eV (44%)"}, "reaction_energy_with_the_by_product_in_the_gas_eV": {"r²SCAN+rVV10": -0.99, "rev-vdW-DF2": -0.92, "optB88-vdW": -1.02, "HSE06-D3(BJ)": -1.01, "ωB97M-V": -1.0, "spread": "0.10 eV (10%)"}, "desorption_barrier_of_the_by_product_eV": {"r²SCAN+rVV10": 0.51, "rev-vdW-DF2": 0.47, "optB88-vdW": 0.66, "HSE06-D3(BJ)": 0.54, "ωB97M-V": 0.54, "spread": "0.19 eV (37%)"}, "vibrations": "calculated", "log10_prefactor_per_second_at_250_C": 12.1, "notes_on_the_results": {"doubts": ["An approximate top stands in for its transition state, so its rate is rough.", "Its top is a saddle that a separate search of ours found, and wasn't converged again here."]}}, "log10_rate_of_the_fastest_reaction_per_site_per_second": {"r²SCAN+rVV10": [4.4, 3.3, 2.6], "rev-vdW-DF2": [3.8, 2.8], "optB88-vdW": [5.2, 5.1, 4.4], "HSE06-D3(BJ)": [4.1, 3.3, 2.6], "ωB97M-V": [4.8, 3.7, 2.9]}}}, "inhibitor_layers": {"Ru(0001)": {"form": "a layer of SiC₅H₁₄N from SiMe₃(NMe₂), held by C–Ru and N–Ru bonds (SiMe₃(NMe₂) → SiC₅H₁₄N* + ½ H₂)", "molecules_in_the_cell": 3, "molecules_per_nm2": 1.9, "height_Å": 5.4, "bonds_to_the_face": {"C–Ru": {"for_each_molecule": 3.0, "mean_Å": 2.33}, "N–Ru": {"for_each_molecule": 1.0, "mean_Å": 2.34}}, "share_of_the_face_hidden_from_above": 0.8, "widest_opening_from_above_Å": 1.8, "widest_opening_with_one_missing_Å": 7.6, "energy_of_adding_the_first_eV": {"r²SCAN+rVV10": -1.65, "rev-vdW-DF2": -1.35, "optB88-vdW": -1.29, "spread": "0.36 eV (22%)"}, "loss_by_heat": {"equation": "C₅H₁₄NSi* → CH₂* + C₄H₁₂NSi*", "doubts": ["Only the scission of one of each molecule's Si–C bonds was searched. Its other bonds may part far sooner.", "Some of these results are doubtful; see the notes after them."], "top_eV": {"r²SCAN+rVV10": 0.25, "rev-vdW-DF2": 0.23, "optB88-vdW": 0.3, "spread": "0.07 eV (28%)"}, "vibrations": "calculated and estimated", "log10_rate_of_crossing_its_top_per_molecule_per_second": {"r²SCAN+rVV10": [10.1, 10.6, 11.0], "rev-vdW-DF2": [10.3, 10.8, 11.1], "optB88-vdW": [9.4, 10.1, 10.5], "spread": [0.9, 0.7, 0.6]}, "notes_on_the_results": {"doubts": ["By r²SCAN+rVV10 at 250 °C its product mostly falls back, so its rate of crossing is an upper limit on its decomposing by this path.", "Another proposed path, which might be lower, came to nothing in DFT.", "In C₅H₁₄NSi* → CH₂* + C₄H₁₂NSi* nothing was followed to the gas. Its products were reached by no joined path, and may still lie far above their lowest places. So the molecule may decompose nearly as fast as it crosses that top.", "Its reaction energy is that of a lower form of the product, to which no way was calculated."]}}, "loss_by_NH₃": {"equation": "C₅H₁₄NSi* + NH₃ → SiMe₃(NMe₂) + NH₂*", "doubts": ["Some of these results are doubtful; see the notes after them."], "top_eV": {"r²SCAN+rVV10": 0.74, "rev-vdW-DF2": 0.84, "optB88-vdW": 0.77, "spread": "0.10 eV (14%)"}, "reaction_energy_with_the_by_product_in_the_gas_eV": {"r²SCAN+rVV10": 0.57, "optB88-vdW": 0.4}, "vibrations": "calculated", "log10_rate_per_molecule_per_second": {"r²SCAN+rVV10": [-5.3, -3.8, -2.8], "rev-vdW-DF2": [-6.5, -4.8, -3.6], "optB88-vdW": [-5.7, -4.1, -3.0], "spread": [1.2, 1.0, 0.8]}, "notes_on_the_results": {"doubts": ["The layer is crowded, in that its weakest molecule gains 0.4 eV less than a lone one in r²SCAN+rVV10. Any one molecule's loss can relieve that, so a fast loss may only thin the layer."]}}}, "SiO₂": {"form": "a layer of SiC₃H₉ from SiMe₃(NMe₂), held by Si–O bonds, in place of some of the face's H (SiMe₃(NMe₂) + H* → SiC₃H₉* + C₂H₇N)", "molecules_in_the_cell": 4, "molecules_per_nm2": 2.8, "height_Å": 3.1, "bonds_to_the_face": {"Si–O": {"for_each_molecule": 1.0, "mean_Å": 1.67}}, "share_of_the_face_hidden_from_above": 0.79, "widest_opening_with_one_missing_Å": 5.1, "face's_protons_left_in_the_cell": {"O–H": 2}, "energy_of_adding_the_first_eV": {"r²SCAN+rVV10": -1.06, "rev-vdW-DF2": -0.97, "optB88-vdW": -1.11, "HSE06-D3(BJ)": -1.12, "ωB97M-V": -1.06, "spread": "0.15 eV (14%)"}, "loss_by_heat": {"equation": "C₃H₉OSi* + H* → C₃H₁₀OSi", "doubts": ["Some of these results are doubtful; see the notes after them."], "top_eV": {"r²SCAN+rVV10": 1.49, "rev-vdW-DF2": 1.39, "optB88-vdW": 1.46, "HSE06-D3(BJ)": 1.59, "ωB97M-V": 1.52, "spread": "0.20 eV (13%)"}, "reaction_energy_with_the_by_product_in_the_gas_eV": {"r²SCAN+rVV10": 2.16, "rev-vdW-DF2": 1.95, "optB88-vdW": 2.21, "HSE06-D3(BJ)": 2.31, "ωB97M-V": 2.17, "spread": "0.36 eV (17%)"}, "vibrations": "calculated and estimated", "log10_rate_per_molecule_per_second": {"r²SCAN+rVV10": [-5.6, -1.4, 1.1], "rev-vdW-DF2": [-3.7, -0.4, 1.9], "optB88-vdW": [-6.0, 1.2], "HSE06-D3(BJ)": [-7.2, -2.5, 0.2], "ωB97M-V": [-5.7, -1.7, 0.8]}, "notes_on_the_results": {"doubts": ["Its top has no imaginary vibration among the atoms that were moved, so it's very flat, or needs more of the face to move.", "A path with a saddle 0.28 eV lower was passed over, for its poorer product or its other stages.", "The step C₃H₉OSi* + H* → C₃H₁₀OSi uses up a cell's 2 remaining acidic H, so by itself it can take at most 2 of its 4 molecules, and only thins the layer.", "The layer is crowded, in that its weakest molecule gains 0.4 eV less than a lone one in r²SCAN+rVV10. Any one molecule's loss can relieve that, so a fast loss may only thin the layer."]}}, "loss_by_NH₃": {"equation": "C₃H₉Si* + NH₃ → C₃H₁₁NSi + H*", "doubts": ["Some of these results are doubtful; see the notes after them."], "top_eV": {"rev-vdW-DF2": 0.88, "optB88-vdW": 0.89, "HSE06-D3(BJ)": 0.94, "ωB97M-V": 0.94}, "reaction_energy_with_the_by_product_in_the_gas_eV": {"rev-vdW-DF2": 1.04, "optB88-vdW": 1.29, "HSE06-D3(BJ)": 1.15, "ωB97M-V": 1.1}, "vibrations": "calculated", "log10_rate_per_molecule_per_second": {"optB88-vdW": [-10.6, -8.4, -6.9], "HSE06-D3(BJ)": [-11.3, -8.9, -7.3], "ωB97M-V": [-11.2, -8.9, -7.3]}, "notes_on_the_results": {"doubts": ["The layer is crowded, in that its weakest molecule gains 0.4 eV less than a lone one in r²SCAN+rVV10. Any one molecule's loss can relieve that, so a fast loss may only thin the layer."]}}}}, "precursor_on_a_full_layer": {"SiO₂": {"note": "These take the layer as given, though r²SCAN+rVV10 doesn't show it to stay at 350 °C.", "cell": "1.45 nm², with 149 atoms in the slab and its layer, 1×1 k-points and a cutoff of 540 eV", "whole_molecule": {"held_by": "no bond or hydrogen bond, going by distances", "shortest_distances_Å": {"its Ta to an inhibitor's H": 3.33}, "height_of_its_Ta_above_the_undisturbed_layer's_highest_heavy_atom_Å": 3.0, "bader_charge_of_the_bound_molecule_e": 0.02, "binding_energy_eV": {"r²SCAN+rVV10": -0.66, "rev-vdW-DF2": -0.59, "optB88-vdW": -0.94, "HSE06-D3(BJ)": -0.72, "ωB97M-V": -0.76, "spread": "0.35 eV (53%)"}, "vibrations": "estimated", "desorption": {"log10_rate_constant_per_second": {"r²SCAN+rVV10": ["at once", "at once", "at once"], "rev-vdW-DF2": ["at once", "at once", "at once"], "optB88-vdW": [9.8, 11.7, 12.9], "HSE06-D3(BJ)": [12.4, "at once", "at once"], "ωB97M-V": [11.9, "at once", "at once"]}}}, "fastest_reaction_by_r²SCAN+rVV10_at_250_C": {"equation": "O–H* + Ta(NMe₂)₅ → O–Ta(NMe₂)₄* + HNMe₂", "doubts": ["Its way in between the inhibitors wasn't followed all the way from the gas, and may have a higher point."], "sort": "exchange of its NMe₂ with the face's O–H", "lengths_at_its_top_Å": {"O–H, parting": 2.44, "H–N, forming": 1.02, "Ta–O, forming": 2.69}, "reaction_energy_with_the_by_product_in_the_gas_eV": {"r²SCAN+rVV10": 1.51, "rev-vdW-DF2": 1.86, "optB88-vdW": 1.43, "HSE06-D3(BJ)": 1.52, "ωB97M-V": 1.19, "spread": "0.67 eV (44%)"}, "desorption_barrier_of_the_by_product_eV": "The products lie under 0.1 eV higher apart than where the path ended, which may be a strained state.", "vibrations": "estimated", "log10_prefactor_per_second_at_250_C": 9.5}, "log10_rate_of_the_fastest_reaction_per_site_per_second": {"r²SCAN+rVV10": [-37.4, -31.5, -27.4], "rev-vdW-DF2": [-41.9, -35.2, -30.5], "optB88-vdW": [-35.1, -29.6, -25.9], "HSE06-D3(BJ)": [-39.3, -33.0, -28.7], "ωB97M-V": [-32.7, -27.7, -24.2], "spread": [9.2, 7.5, 6.3]}}}, "precursor_on_a_layer_with_one_molecule_missing": {"Ru(0001)": {"note": "These take the layer as given, though r²SCAN+rVV10 doesn't show it to stay at 150 or 250 or 350 °C.", "cell": "1.57 nm², with 142 atoms in the slab and its layer, 2×2 k-points and a cutoff of 510 eV", "whole_molecule": {"held_by": "no bond or hydrogen bond, going by distances", "shortest_distances_Å": {"its H to the face's Ru": 2.44}, "height_of_its_Ta_above_the_undisturbed_layer's_highest_heavy_atom_Å": 0.4, "bader_charge_of_the_bound_molecule_e": -0.06, "binding_energy_eV": {"r²SCAN+rVV10": -1.46, "rev-vdW-DF2": -1.17, "optB88-vdW": -1.56, "spread": "0.39 eV (27%)"}, "vibrations": "estimated", "desorption": {"log10_prefactor_per_second_at_250_C": 19.6, "log10_rate_constant_per_second": {"r²SCAN+rVV10": [3.5, 6.6, 8.7], "rev-vdW-DF2": [7.1, 9.5, 11.1], "optB88-vdW": [2.4, 5.7, 7.9], "spread": [4.7, 3.8]}}}, "fastest_reaction_by_r²SCAN+rVV10_at_250_C": {"equation": "Ta(NMe₂)₅ → C₁₀H₂₉N₅Ta* + H*, by C–H scission", "doubts": ["Some of these results are doubtful; see the notes after them."], "sort": "scission of one of its C–H bonds", "lengths_at_its_top_Å": {"C–H, parting": 1.69}, "barrier_eV": {"rev-vdW-DF2": 0.84, "optB88-vdW": 0.75}, "top_eV": {"rev-vdW-DF2": -0.33, "optB88-vdW": -0.8}, "vibrations": "estimated", "log10_prefactor_per_second_at_250_C": 13.8, "notes_on_the_results": {"doubts": ["By r²SCAN+rVV10 at 250 °C its H could return within a second, so its rate holds only if that H is carried off."]}}, "log10_rate_of_the_fastest_reaction_per_site_per_second": {"r²SCAN+rVV10": [4.1, 4.0, 3.6], "optB88-vdW": [4.1, 4.1, 4.0]}, "other_reactions": [{"equation": "Ta(NMe₂)₅ → Ta(NMe₂)₄* + NMe₂*", "doubts": ["Some of these results are doubtful; see the notes after them."], "notes_on_the_results": {"doubts": ["At 250 °C its product mostly falls back.", "Its saddle wasn't followed down to the reactants and the products."]}}]}, "SiO₂": {"note": "These take the layer as given, though r²SCAN+rVV10 doesn't show it to stay at 350 °C.", "cell": "1.45 nm², with 137 atoms in the slab and its layer, 1×1 k-points and a cutoff of 540 eV", "whole_molecule": {"held_by": "no bond or hydrogen bond, going by distances", "shortest_distances_Å": {"its H to an inhibitor's Si": 2.9}, "height_of_its_Ta_above_the_undisturbed_layer's_highest_heavy_atom_Å": 2.1, "bader_charge_of_the_bound_molecule_e": 0.01, "binding_energy_eV": {"r²SCAN+rVV10": -0.7, "optB88-vdW": -1.0, "HSE06-D3(BJ)": -0.79, "ωB97M-V": -0.82}, "vibrations": "estimated", "desorption": {"log10_rate_constant_per_second": {"r²SCAN+rVV10": [12.6, "at once", "at once"], "rev-vdW-DF2": ["at once", "at once", "at once"], "optB88-vdW": [9.1, 11.1, 12.5], "HSE06-D3(BJ)": [11.5, "at once", "at once"], "ωB97M-V": [11.2, 12.8, "at once"]}}}, "fastest_reaction_by_r²SCAN+rVV10_at_250_C": {"equation": "O–H* + Ta(NMe₂)₅ → O–Ta(NMe₂)₄* + HNMe₂", "sort": "exchange of its NMe₂ with the face's O–H", "lengths_at_its_top_Å": {"H–N, forming": 1.08, "Ta–O, forming": 3.12}, "barrier_eV": {"r²SCAN+rVV10": 0.57, "rev-vdW-DF2": 0.68, "optB88-vdW": 0.56, "HSE06-D3(BJ)": 0.7, "ωB97M-V": 0.55, "spread": "0.15 eV (26%)"}, "top_eV": {"r²SCAN+rVV10": -0.12, "rev-vdW-DF2": 0.07, "optB88-vdW": -0.44, "HSE06-D3(BJ)": -0.1, "ωB97M-V": -0.27, "spread": "0.51 eV (425%)"}, "reaction_energy_with_the_by_product_in_the_gas_eV": {"r²SCAN+rVV10": -0.47, "rev-vdW-DF2": -0.27, "optB88-vdW": -0.66, "HSE06-D3(BJ)": -0.49, "ωB97M-V": -0.66, "spread": "0.39 eV (83%)"}, "desorption_barrier_of_the_by_product_eV": {"rev-vdW-DF2": 0.23, "optB88-vdW": 0.4, "HSE06-D3(BJ)": 0.23, "ωB97M-V": 0.5}, "vibrations": "calculated and estimated", "log10_prefactor_per_second_at_250_C": 11.3}, "log10_rate_of_the_fastest_reaction_per_site_per_second": {"r²SCAN+rVV10": [-5.1, -5.0, -4.9], "rev-vdW-DF2": [-7.4, -6.9, -6.5], "optB88-vdW": [-1.3, -1.9, -2.4], "HSE06-D3(BJ)": [-5.4, -5.3, -5.1], "ωB97M-V": [-3.3, -3.6, -3.7], "spread": [6.1, 5.0, 4.1]}, "other_reactions": [{"equation": "O–[C₃H₉Si]* + Ta(NMe₂)₅ → O–Ta(NMe₂)₄* + [C₃H₉Si]NMe₂, where the inhibitor's group is in square brackets", "doubts": ["Its way in between the inhibitors wasn't followed all the way from the gas, and may have a higher point."], "r²SCAN+rVV10": {"reaction_energy_with_the_by_product_in_the_gas_eV": -0.04}}]}}, "comparison": {"about": "These are calculated steps on ideal slabs, and no forecast of whether or where a film grows, even where the methods agree. A rule that we built on such steps called 22 of 50 published cases of selective deposition rightly (44%), where always saying “no selectivity” gets 25. What follows comes from the same states as the rates above. The precursor's uptake is how often an empty site gains it for at least a second. Where the bound molecule stays that long, every collision is assumed to count, less any that a calculated saddle before that state turns back. Otherwise it's the collisions times the chance of its likeliest reaction that leaves its central atom there. It has a range where a product can fall back or carry that atom off, or where the whole molecule, if it ignored its neighbours, would fill most sites but leaves within a second, as the further step that uses that state up takes a second or no time. Where r²SCAN+rVV10 has a by-product leave within that second, its calculated exit is the further step, and gives no range. By our own criterion the inhibitor stays where a lone molecule takes the layer's form within 100 s at 100 Pa, and then can't return to the gas within a second. A form that loses an H to a metal, or an acidic one to a bare metallic nitride's N or a metal's adsorbed O (whose hop to the metal is assumed), stays instead unless it's over 0.2 eV uphill in free energy, with that H adsorbed or gone as H₂ at 0.1 Pa, and always where we lack the H's energy. The layer is then taken to be complete, unless heat removes one of its molecules, or takes one over the top of a scission on a metal (other than a β hydrogen's), within a second, which may only thin it, and the precursor then has no rate. Nor has it where a form that wouldn't last crosses such a top, or loses one of two fragments other than H, sooner than it returns to the gas. Otherwise, where no form stays the surface is taken to be clean, though a few molecules may still break there, and where only another form does, whose layer wasn't calculated, the precursor has no rate. A layer is full by our own cut-off on what a further molecule gains, and a missing molecule's site is as it was before the inhibitor came. Further bonds, cross-links and reactions of a molecule's leftover ligands are left out, and only a few sorts of loss were searched. A form that has given off a by-product is assumed not to return, though on a hydroxylated oxide it might, by taking a neighbouring OH's proton.", "the_inhibitor's_fate": {"Ru(0001)": {"note": "These leave out a possible way of decomposing, which wasn't searched.", "r²SCAN+rVV10": ["thins or decomposes", "thins or decomposes", "thins or decomposes"], "rev-vdW-DF2": ["thins or decomposes", "thins or decomposes", "thins or decomposes"], "optB88-vdW": ["thins or decomposes", "thins or decomposes", "thins or decomposes"]}, "SiO₂": {"r²SCAN+rVV10": ["stays", "stays", "is thinned by heat"], "rev-vdW-DF2": ["stays", "stays", "is thinned by heat"], "optB88-vdW": ["stays", "stays", "is thinned by heat"], "HSE06-D3(BJ)": ["stays", "stays", "is thinned by heat"], "ωB97M-V": ["stays", "stays", "is thinned by heat"]}}, "log10_of_the_precursor's_uptake_on_Ru(0001)_over_that_on_SiO₂": {"without the inhibitor": {"r²SCAN+rVV10": [0.0, 0.0, 0.0], "rev-vdW-DF2": [0.0, 0.0, 0.0], "optB88-vdW": [0.0, 0.0, 0.0], "spread": [0.0, 0.0, 0.0]}}, "at_250_C": {"the inhibitor": "By r²SCAN+rVV10, on Ru(0001) the inhibitor thins or decomposes, and on SiO₂ it stays. On Ru(0001) heat breaks up a better-held molecule of the layer in very roughly 10^-11 s (C₅H₁₄NSi* → CH₂* + C₄H₁₂NSi*, -0.7 eV), though its fragments may rejoin. What that leaves can differ from the calculated gap. On SiO₂ the inhibitor's own barrier is rough, as its top is no saddle. On SiO₂ heat removes a better-held molecule of the layer in very roughly 10^1 s (C₃H₉OSi* + H* → C₃H₁₀OSi, +2.2 eV), but that uses up the acidic H, and so only thins it. What that leaves can differ from the calculated gap. On SiO₂ one more molecule would still lower the free energy, by about 0.5 eV. On SiO₂ our full layer is denser than most measured trimethylsilyl layers on silica, so a real one may block far less.", "without the inhibitor": "By r²SCAN+rVV10, on Ru(0001) the precursor binds by 2.4 eV and stays, and is assumed to be taken up at every collision, which is an upper limit, as any barrier on its way in is left out. On SiO₂ the precursor is taken up by reacting (O–H* + Ta(NMe₂)₅ → O–Ta(NMe₂)₄* + HNMe₂), at about 10^4 s⁻¹. Its calculated uptake is within tenfold on the two by all 3 methods. It's over 1 s⁻¹ on both by all 3 methods."}}, "run_times": {"about": "Measured hours of all the calculations that this pair draws on, most of which other records share. A card is a GPU.", "programs": ["dft", "dft", "PET-MAD-S 1.6.0", "dft-python", "simple-dftd3 1.7"], "r²SCAN+rVV10": {"core_hours": 2283.25}, "rev-vdW-DF2": {"core_hours": 184.11}, "optB88-vdW": {"core_hours": 208.81}, "HSE06-D3(BJ)": {"core_hours": 49.91, "card_hours": 0.14}, "ωB97M-V": {"core_hours": 90.31, "card_hours": 0.24}, "searches, and other runs": {"core_hours": 742.47, "card_hours": 0.25}}}